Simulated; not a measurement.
{"formula": "ScCo6Ga5", "space_group": "Cmmm", "property": "magnetic ground state among collinear orders", "method": {"name": "r²SCAN", "program": "dft", "known_error": "On metals of V to Ni other than oxides and halides in our tests, it told rightly whether a magnet has a net moment or is an antiferromagnet in 82 of 96, made strong magnets' net moments 14% too large on average, and gave moments to 13 of 22 that have no magnetic order. Its competing phases and elements may have used any of our builds. Put on one zero, their energies agreed within 0.13 meV per atom in nine of ten, but about one magnetic run in fifty ended in another state."}, "notes": ["The moments are spins alone, and a site's is that within a sphere whose radius is about 0.4 of its atom's shortest bond.", "A label such as Co1 counts that element's sites, in the structure's order.", "r²SCAN puts the magnetic metals Cr, Fe and Co too low in energy beside many of their compounds, so one that has been made can seem unstable, most of all where that element is among its competing phases.", "Plain r²SCAN's moments in the antiferromagnetic metals that we tested were about right where the measured ones are large, but 1 to 2 μB too high where those are about 2 μB or less. Plain r²SCAN also gives moments, small or large, to many metals that have no magnetic order."], "caution": "Some of these results are doubtful; see the notes after them.", "structure": {"cell": {"a": 4.134, "b": 12.415, "c": 5.695}, "sites": [["Sc", "2a", 0, 0, 0], ["Co", "4l", 0, 0.5, 0.2654], ["Co", "8n", 0, 0.1717, 0.2566], ["Ga", "2d", 0, 0, 0.5], ["Ga", "4i", 0, 0.3363, 0], ["Ga", "4j", 0, 0.3348, 0.5]], "relaxed_in": "r²SCAN", "starting_structure": "a calculated one from the Alexandria database"}, "values": {"magnetic_order": "antiferromagnetic", "kind_of_order_is_decided_in_this_method": true, "net_moment_μB_per_formula_unit": 0.0, "site_moments_μB": {"Co1": [0.79, -0.79], "Co2": [0.82, -0.82]}, "list_of_orders": [{"order": "the ground state's order (spins opposed in all of the Co1–Co1 pairs at 2.72 Å, none of the Co2–Co2 pairs at 2.80 Å, all at 2.82 Å and all at 2.97 Å)", "energy_meV_per_magnetic_atom": -37}, {"order": "spins opposed in none of the Co1–Co1 pairs at 2.72 Å, half of the Co2–Co2 pairs at 2.80 Å, none at 2.82 Å and none at 2.97 Å", "energy_meV_per_magnetic_atom": -31}, {"order": "spins opposed in all of the Co1–Co1 pairs at 2.72 Å, half of the Co2–Co2 pairs at 2.80 Å, all at 2.82 Å and none at 2.97 Å", "energy_meV_per_magnetic_atom": -28}, {"order": "parallel spins (0.5 μB on Co)", "energy_meV_per_magnetic_atom": 0}]}, "ground_state": {"method": "r²SCAN", "program": "dft", "energy_above_hull_meV_per_atom": 39}, "notes_on_the_results": {"notes": ["By their coarse meshes of k-points, the list's energies can be several meV off.", "Spins are opposed in all of the Co1–Co1 pairs at 2.67 Å and in all of the Co2–Co2 pairs at 2.77 Å. The spins form alternating (001) layers, 2.7 to 3.0 Å apart.", "This is the lowest state found from 35 collinear starts. The list's distances and energies, per Co, are from rougher runs with fewer k-points, on the structure relaxed from parallel spins. With the two compared states relaxed and with the full k-points, this state lies 44 meV per Co below parallel spins. The list leaves out further states, from −25 up."]}}